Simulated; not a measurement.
{"formula": "BaCuSi4O10", "space_group": "P4/ncc", "property": "relaxed structure and formation energy", "method": {"name": "r²SCAN", "program": "dft", "known_error": "On oxides and halides in our tests, it missed measured formation enthalpies by 0.07 eV per atom and volumes by 1% on average. Its competing phases and elements may have used any of our builds. Put on one zero, their energies agreed within 0.13 meV per atom in nine of ten, but about one magnetic run in fifty ended in another state."}, "notes": ["A learned potential took the relaxation's first steps, and DFT finished it. No distortion of lower symmetry was looked for, except any that an order of spins or orbitals brings, so the crystal may be unstable against one.", "The hull is built from a list of measured and predicted phases of these elements, in the same method. Most of those were relaxed by a learned potential and then loosely by DFT, which in a few left the potential's cell as it was.", "In our tests the cohesive energies of 22 transition metals missed by 0.4 eV per atom on average, and a compound carries its elements' errors in proportion.", "A label such as O1 counts that element's sites, in the structure's order.", "The formation energy is relative to bcc Ba, fcc Cu, diamond Si and O₂ molecules.", "Our list of phases has no other structure of this formula, so none was compared.", "r²SCAN can choose the wrong magnetic order, or give one to a crystal that really has none."], "caution": "Some of these results are doubtful; see the notes after them.", "structure": {"origin_choice": 2, "cell": {"a": 7.452, "c": 16.291}, "sites": [["Ba", "4b", 0.75, 0.25, 0], ["Cu", "4c", 0.25, 0.25, 0.0954], ["Si", "16g", 0.016, 0.0629, 0.3455], ["O", "8f", 0.527, 0.473, 0.25], ["O", "16g", 0.0006, 0.2218, 0.8637], ["O", "16g", 0.0283, 0.1178, 0.0911]], "relaxed_in": "r²SCAN", "before_relaxation": {"source": "a measured one from the Crystallography Open Database", "space_group": "P4/ncc", "origin_choice": 2, "cell": {"a": 7.443, "c": 16.145}, "sites": [["Ba", "4b", 0.75, 0.25, 0], ["Cu", "4c", 0.25, 0.25, 0.0935], ["Si", "16g", 0.0168, 0.0658, 0.3451], ["O", "8f", 0.5303, 0.4697, 0.25], ["O", "16g", 0.0059, 0.2341, 0.8653], ["O", "16g", 0.0329, 0.1107, 0.0943]]}}, "values": {"formation_energy_eV_per_atom": -2.813, "energy_above_hull_meV_per_atom": 4, "cohesive_energy_eV_per_atom": 6.13, "band_gap_eV": 2.16, "gap_is_direct": false, "least_direct_gap_eV": 2.88, "density_g_per_cm3": 3.47, "volume_Å3_per_atom": 14.14, "magnetic_order": "ferromagnetic", "kind_of_order_is_decided_in_this_method": false, "net_moment_μB_per_formula_unit": 1.0, "dimensions_of_bonding": 3, "is_polar": false, "nearest_neighbours_Å": {"Si–O": 1.59, "Cu–O": 1.92, "Ba–O": 2.73}, "neighbours": {"Ba": "8 O (4 at 2.73 and 4 at 2.91 Å) [4 more O at 3.53 Å]", "Cu": "4 O at 1.92 Å [CuO₄ square]", "Si": "4 O at 1.59 to 1.64 Å [SiO₄ tetrahedron, angles 105 to 116°]", "O1": "2 Si at 1.61 Å (177° apart)", "O2": "2 Si at 1.63 and 1.64 Å (150° apart) and 1 Ba at 2.91 Å", "O3": "1 Si at 1.59 Å, 1 Cu at 1.92 Å (Si–O–Cu 132°) and 1 Ba at 2.73 Å"}, "shortest_distances_of_other_pairs_Å": {"Si–Si": 3.16, "Cu–Si": 3.21, "Ba–Si": 3.49}, "lowest_mixture_of_other_formulas": [{"formula": "BaCuSi2O6", "space_group": "I4_1/acd", "share_of_atoms": 0.625, "formation_energy_eV_per_atom": -2.695, "structure_is_from": "the Materials Project"}, {"formula": "SiO2", "space_group": "P3_221", "share_of_atoms": 0.375, "formation_energy_eV_per_atom": -3.021, "structure_is_from": "the Materials Project"}], "energy_above_that_mixture_meV_per_atom": 4}, "measured": ["Measured at 298 K: a = 7.443 Å and c = 16.145 Å (Qin et al., ACS Applied Materials & Interfaces, 2021; COD 4518658). The relaxed volume is 1.1% larger. In the measured cell, the relaxed fractional coordinates put every atom within 0.11 Å of its measured place.", "Measured: density 3.52 g/cm³ (effenbergerite, X-ray density).", "Measured: density 3.57 g/cm³ (effenbergerite, measured specific gravity, natural mineral).", "Measured: volume 13.96 Å³/atom (diffraction).", "Measured: volume 13.98 Å³/atom (298 K, diffraction)."], "notes_on_the_results": {"notes": ["The lowest orders that were compared lie within 1 meV per magnetic atom of each other, so in this method the crystal would order only below about 10 K, if at all, unless other pairs of spins couple more strongly.", "Through its 8 O, Ba shares edges with 4 Si, and corners with 4 Cu and 4 Si. Through its 4 O, Cu shares corners with 4 Ba and 4 Si. Through its 4 O, Si shares an edge with 1 Ba, and corners with 1 Ba, 1 Cu and 3 Si (Si–O–Si 150 to 177°).", "The relaxed crystal is itself among the listed phases, one from the Materials Project, and the Materials Project or the COD lists a sample in its space group.", "The magnetic order is undecided, since the lowest states are too close to rank with confidence.", "The band gap runs from the top of the valence bands at Γ in the majority spin to the bottom of the conduction bands at M in the other. The least direct gap within one spin lies at M.", "Without a U, the gap in r²SCAN of a compound with moments on an open d shell can be several times too narrow."]}, "run_times": {"relaxation_and_ground_state": ["The learned potential PET-MAD, first guess at the structure, which DFT may not use (64 atoms): 22 s on 4 vCPUs (AMD EPYC).", "r²SCAN single point, 12 runs (spin-polarised): from 13 s (64 atoms, 8 k-points, light settings) to 93 s (64 atoms, 75 k-points) on 16 vCPUs (AMD EPYC), summing to 5.9 min.", "r²SCAN single point (64 atoms, 8 k-points, light settings): 18 s on 4 vCPUs (AMD EPYC).", "r²SCAN relaxation (64 atoms, 18 k-points, spin-polarised, 6 steps): 47 s on 16 vCPUs (AMD EPYC).", "r²SCAN single point with band energies, 2 runs (64 atoms, 75 k-points, spin-polarised): 65 s (bands at 16 k-points) and 70 s (bands at 14 k-points) on 16 vCPUs (AMD EPYC).", "Together these used 2.4 vCPU-hours."]}}